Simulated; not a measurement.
{"formula": "Ni2Pt3Ge", "space_group": "Cmmm", "property": "plasma frequency and Fermi velocity", "method": {"name": "r²SCAN", "program": "The DFT code and BoltzTraP2 26.3.1", "known_error": "In our tests on 28 metals, its plasma frequencies missed the measured ones by 13% in the median and were mostly too high, most of all in the magnets Fe and FeSn, at 1.7 and 2.6 times the measured."}, "notes": ["BoltzTraP2 interpolated the bands from 11169 irreducible k-points. The sums over the Fermi surface are at 300 K, without spin–orbit coupling. The plasma frequency is Drude's, unscreened. All electrons are taken to have one mean free path λ, which isn't calculated. Correlations that make electrons heavier are left out.", "These are the figures of the magnetic order that is given, and can change much with that order.", "The remaining notes are on the crystal's structure and ground state.", "r²SCAN can give a metal moments that are too large, or that the real one lacks, and can choose the wrong order."], "values": {"plasma_frequency_eV": 3.17, "rms_fermi_velocity_1e5_m_per_s": 2.84, "resistivity_times_mean_free_path_1e-16_ohm_m2": 15.6, "lowest_plasma_frequency_eV": 2.61, "highest_plasma_frequency_eV": 3.44, "resistivity_times_mean_free_path_along_best_axis_1e-16_ohm_m2": 13.2, "resistivity_times_mean_free_path_along_worst_axis_1e-16_ohm_m2": 19.7}, "structure": {"cell": {"a": 3.867, "b": 11.915, "c": 7.152}, "sites": [["Ni", "2a", 0, 0, 0], ["Ni", "2d", 0, 0, 0.5], ["Ni", "4i", 0, 0.326, 0], ["Pt", "4l", 0, 0.5, 0.2306], ["Pt", "8n", 0, 0.1677, 0.255], ["Ge", "4j", 0, 0.3572, 0.5]], "relaxed_in": "r²SCAN", "starting_structure": "a calculated one from the Alexandria database"}, "ground_state": {"method": "r²SCAN", "program": "dft", "energy_above_hull_meV_per_atom": 85, "magnetic_order": "antiferromagnetic"}, "notes_on_the_results": {"notes": ["The plasma frequency is 3.44 eV along a, 3.40 along c and 2.61 along b, with a root mean square of 3.17. On their own k-mesh, these sums have 0.66 states per eV and atom at the Fermi level.", "The resistivity times λ is 13.2 × 10⁻¹⁶ Ω m² along a, 15.2 along c and 19.7 along b, with a harmonic mean of 15.6."]}, "run_times": {"this_property": ["r²SCAN single point with band energies, 94 runs (24 atoms, 300 k-points, spin-polarised): from 80 s (bands at 160 k-points) to 9.2 min (bands at 253 k-points) on 16 vCPUs, summing to 3.9 h.", "BoltzTraP2, band interpolation and Boltzmann transport, 5 runs (24 atoms): from 5 s (30 bands, 54 irreducible k-points) to 38 s (32 bands, 1,930 irreducible k-points) on 4 vCPUs (AMD EPYC), summing to 68 s.", "BoltzTraP2, band interpolation and Boltzmann transport, 2 runs (24 atoms, 32 bands): 2.8 min (5,460 irreducible k-points) and 9.5 min (11,169 irreducible k-points) on 32 vCPUs (AMD EPYC).", "Together these used 69 vCPU-hours."]}}